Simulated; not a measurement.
{"series": "Crystals of M(C17H33N2Si2)(Me) (C17H33N2Si2 is CC(C)(C)[N-][Si](C)(C)c1cc[c-]([Si](C)(C)[N-]C(C)(C)C)c1; Me is [CH3-])", "what_changes": "the metal M, or the crystal's form", "about": "These values are gathered from the members' own records, and the series may have further members that aren't given here. A pair of members is compared in the methods that have both. The methods disagree on it if two put it in opposite orders, each by more than any stated margin, and it's otherwise too close to tell if one is within that margin. Signs are counted likewise. A percentage is null where the mean size is within the margin. Agreement between methods doesn't show that they're right.", "quantities": [{"quantity": "the static energy of sublimation, in kJ/mol", "methods_and_checks": ["Plane-wave PAW DFT in VASP 6.6.1, at 520 eV, without spin–orbit coupling. rev-vdW-DF2 relaxed the crystal, with its cell and in its starting symmetry unless a mode at Γ proved clearly unstable, and the free molecule. r²SCAN-D4, r²SCAN+rVV10 and, in all but the dearest crystals, PBE0-D4 are single points on those structures. The compound is taken to stay this crystal and to evaporate whole: melting, other crystal forms, the loss of a ligand and decomposition weren't calculated, so a value doesn't show that it can be sublimed. In a check against measurements, rev-vdW-DF2 met our marks for enthalpies and temperatures, but missed our mark for changes between like compounds. They're mostly halides, carbonyls, cyclopentadienyls and β-diketonates, with no amide or alkoxide. Some vibrations, single points and gases' shapes were redone after its first scores. On 69 measured crystals the enthalpy's mean error was 13% in rev-vdW-DF2, 13% in r²SCAN-D4, 19% in r²SCAN+rVV10 and 11% in PBE0-D4, with biases of +8%, +3%, +17% and +3%. Part of that is the measurements', as two of one compound differ by 13% on average, in the 39 that have several. In rev-vdW-DF2 the change between 92 like pairs was off by 14 kJ/mol (81% of its mean size), with the right sign in 40 of the 53 changes of 10 kJ/mol or more. On 29, the kelvins at which a measured pressure is reached were off by 8%, 12%, 8% and 12%, in that order of methods, and the pressures by a mean 1.0, 1.6, 1.0 and 1.7 powers of ten. For the 16 metal-organics, hypothetical packings included, log10 of the calculated pressure over the measured one averaged +1.2, +1.9, +0.1 and +2.4, and 9 M(acac)3's entropies of sublimation were 12 to 20% too high, which r²SCAN+rVV10's high enthalpies offset. Hypothetical packings were off by 24% in 25 enthalpies and 15% in 6 temperatures, in rev-vdW-DF2. The worst temperature, ZrBr4's, was off by -44%."], "members": [{"member": "Zr(C17H33N2Si2)(Me) in P2_1/c, COD 1100798", "rev-vdW-DF2": 125.0, "r²SCAN-D4": 106.4, "r²SCAN+rVV10": 125.1, "PBE0-D4": 103.6}, {"member": "Hf(C17H33N2Si2)(Me) in P2_1/c, hypothetical, packed as its analogue in COD 1100798", "rev-vdW-DF2": 124.7, "r²SCAN-D4": 105.8, "r²SCAN+rVV10": 124.9, "PBE0-D4": 103.1}], "agreement": {"margin": 2.0, "all methods": {"on_each_member's_sign": {"agree": 2, "disagree": 0}, "on_each_pair's_order": {"agree": 0, "disagree": 0, "too_close_to_tell": 1}}, "r²SCAN-D4 against rev-vdW-DF2": {"on_each_member's_sign": {"agree": 2, "disagree": 0}, "on_each_pair's_order": {"agree": 0, "disagree": 0, "too_close_to_tell": 1}, "mean_difference": -18.8, "mean_absolute_difference_as_percent_of_the_mean_size": 15.0, "mean_absolute_difference_in_changes_between_members_as_percent_of_their_mean_size": null}, "r²SCAN+rVV10 against rev-vdW-DF2": {"on_each_member's_sign": {"agree": 2, "disagree": 0}, "on_each_pair's_order": {"agree": 0, "disagree": 0, "too_close_to_tell": 1}, "mean_difference": 0.15, "mean_absolute_difference_as_percent_of_the_mean_size": 0.1, "mean_absolute_difference_in_changes_between_members_as_percent_of_their_mean_size": null}, "PBE0-D4 against rev-vdW-DF2": {"on_each_member's_sign": {"agree": 2, "disagree": 0}, "on_each_pair's_order": {"agree": 0, "disagree": 0, "too_close_to_tell": 1}, "mean_difference": -21.5, "mean_absolute_difference_as_percent_of_the_mean_size": 17.2, "mean_absolute_difference_in_changes_between_members_as_percent_of_their_mean_size": null}}}]}